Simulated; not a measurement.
{"material": "amorphous Ta₆₇La₃₃ oxide", "family": "optical oxide films and glasses", "design": {"base": "Ta", "second": "La", "second_percent": 33, "third": null, "third_percent": 0, "fourth": null, "fourth_percent": 0}, "nominal_atomic_percent": {"La": 10.41, "O": 68.45, "Ta": 21.14}, "method": "One cell of this glass, which learned potentials quenched from the melt and DFT then relaxed. One cell's values scatter about the glass's. Springs kept the hot anions from pairing. So fast a quench leaves more disorder than a real glass has, and the composition may really crystallise or unmix. VASP then calculated the cells in r²SCAN+rVV10 at one k-point, without spin. A cell counts as relaxed if no force is over 0.15 eV/Å. A learned potential proposes how the ions follow a strain or a field, and directions in which it slides are pinned. That can leave one cell's modulus a fifth too high. The moduli are Voigt's averages, an upper bound. Neighbours are counted within 1.32 times the cation's usual distance to its three nearest anions, and their means are over the cations. The mean bond length averages each kind of bond's median. The formation energy is from the elements' crystals and molecules, whose runs had their own cutoff and k-meshes, with no correction. The electrons' responses are plain r²SCAN's. The spectrum is of independent electrons on a finer mesh, with the empty bands raised by HSE06's shift. Tauc's line is fitted where α is 30,000 to 200,000 per cm, and no gap is given where it ends well below the cells' lowest transitions. The index is at 633 nm, from ε∞ in a finite field, with that spectrum's dispersion.", "check_against_measurements": {"summary": "Against measurements on dense films and bulk glasses of oxides and oxynitrides, this method's mean error, and its root-mean-square error in a change, were: density 1% low and 5% (45 cases); Young's modulus 18% low and 21% (29 cases); index 1% high and 3% (34 cases); dielectric constant κ 3% low and 37% (76 cases); Tauc gap 13% low and 23% (31 cases, and 1 with no value). Over amorphous materials of all sorts, they were 1% high and 2% for 50 bond lengths, and 1% high and 13% for 53 coordination numbers. No formation energy or thermal conductivity was compared.", "properties": {"density": {"bar": "met", "least_change_taken_as_resolved": "12%"}, "Young's modulus": {"bar": "missed, with an error in a change of 21% (23% among films), against a bar of 11% and 64% for predicting no change", "least_change_taken_as_resolved": "26%"}, "refractive index": {"bar": "missed, with an error in a change of 4.1% among films, against a bar of 3.5% and 19% for predicting no change", "least_change_taken_as_resolved": "7%"}, "dielectric constant κ": {"bar": "missed, with an error in a change of 37% (45% among films), against a bar of 15% and 90% for predicting no change", "least_change_taken_as_resolved": "57%"}, "Tauc gap": {"bar": "missed, with an error in a change of 23%, against a bar of 9% and 39% for predicting no change", "least_change_taken_as_resolved": "26%"}, "mean bond length": {"bar": "missed, with an error in a change of 2.7% among films, against a bar of 2% and 22% for predicting no change", "least_change_taken_as_resolved": "4%"}, "mean coordination number": {"bar": "missed, with an error in a change of 13% (15% among films), against a bar of 10% and 69% for predicting no change", "least_change_taken_as_resolved": "17%"}}}, "known_limit": "In the comparison with measurements, five of nine films with much La or Zr had a calculated κ of 1.6 to 1.8 times the measured one, though two of LaLuO₃ had a third too little. So a rise in κ that comes from adding either may not be real.", "atoms_in_the_cell": {"La": 11, "O": 69, "Ta": 21}, "density_g_per_cm3": 7.506, "youngs_modulus_gpa": 88.74, "mean_coordination": 6.25, "mean_bond_length_angstrom": 2.192, "formation_energy_ev_per_atom": -3.307, "static_dielectric_constant": 19.612, "refractive_index": 2.084, "tauc_gap_ev": 4.897, "bulk_modulus_gpa": 82.315, "shear_modulus_gpa": 33.606, "electronic_dielectric_constant": 4.186, "hse06_gap_between_levels_at_gamma_ev": 4.868, "failures": [], "structure_from_the_learned_potential": {"cubic_cell_side_angstrom": 11.328, "positions_angstrom": {"La": [[1.519, 10.947, 2.476], [11.024, 4.392, 7.49], [8.821, 4.702, 4.243], [4.289, 1.861, 11.232], [6.055, 7.114, 6.763], [0.1, 8.218, 8.267], [10.693, 0.604, 10.471], [6.101, 9.621, 10.407], [2.064, 4.268, 2.742], [6.442, 6.082, 0.956], [2.41, 1.335, 7.731]], "O": [[1.66, 6.187, 4.298], [9.403, 4.036, 6.244], [10.115, 9.915, 7.048], [4.641, 5.818, 2.504], [6.491, 9.235, 8.109], [1.222, 2.017, 2.442], [0.145, 9.623, 4.953], [2.825, 10.45, 7.14], [0.646, 8.196, 2.661], [4.512, 6.106, 10.458], [8.177, 7.636, 2.155], [9.199, 8.594, 9.254], [8.721, 4.812, 1.638], [10.237, 6.16, 8.827], [8.777, 2.404, 3.352], [5.785, 3.992, 10.923], [0.871, 10.417, 9.344], [5.559, 8.418, 1.247], [6.475, 1.718, 4.727], [0.419, 6.871, 6.316], [10.412, 7.833, 0.457], [8.02, 10.087, 0.482], [6.62, 4.075, 3.222], [4.212, 5.951, 8.008], [11.035, 3.929, 3.467], [8.314, 7.406, 7.355], [6.442, 3.09, 8.293], [6.271, 0.84, 10.087], [5.203, 10.621, 5.53], [4.26, 6.374, 5.335], [9.879, 7.255, 4.417], [2.206, 9.206, 0.837], [6.938, 0.95, 7.095], [3.804, 3.828, 4.218], [6.76, 5.747, 8.507], [10.205, 2.123, 0.96], [2.315, 0.196, 4.735], [7.573, 2.475, 0.934], [6.138, 4.352, 5.84], [7.33, 7.45, 10.571], [6.657, 0.146, 2.923], [3.831, 3.296, 9.177], [7.061, 6.615, 4.512], [8.375, 4.976, 10.343], [7.781, 9.302, 5.739], [0.89, 2.635, 9.383], [1.52, 5.98, 0.983], [2.37, 8.441, 5.169], [0.094, 1.111, 6.699], [8.516, 11.115, 8.874], [4.842, 10.948, 0.774], [1.855, 0.341, 0.184], [9.17, 9.679, 3.229], [5.032, 2.197, 2.079], [2.523, 3.479, 0.472], [1.835, 5.48, 9.483], [4.213, 2.139, 6.557], [3.841, 8.739, 9.858], [1.969, 4.624, 6.637], [3.54, 0.143, 9.573], [2.436, 7.547, 7.679], [10.899, 0.591, 3.817], [1.485, 7.901, 10.199], [6.529, 9.281, 3.733], [8.96, 2.306, 9.796], [8.731, 0.292, 5.37], [3.739, 9.876, 3.236], [10.9, 4.293, 11.178], [10.743, 10.488, 1.026]], "Ta": [[8.389, 6.606, 9.234], [5.224, 4.532, 9.265], [6.931, 11.007, 4.853], [2.473, 6.292, 6.141], [10.558, 11.238, 5.616], [9.337, 9.25, 1.379], [1.301, 4.051, 10.557], [7.499, 1.432, 8.92], [0.47, 7.798, 4.535], [10.664, 2.217, 2.82], [5.941, 2.551, 6.399], [9.019, 3.694, 0.241], [8.163, 8.114, 3.982], [8.35, 9.409, 7.747], [6.778, 2.202, 2.619], [2.41, 10.216, 10.399], [5.116, 5.049, 4.109], [3.182, 6.972, 9.405], [3.271, 10.149, 5.398], [5.302, 9.92, 2.264], [0.94, 7.694, 0.785]]}}, "structure_relaxed_by_dft": {"cubic_cell_side_angstrom": 11.247, "positions_angstrom": {"La": [[1.499, 10.882, 2.493], [10.835, 4.085, 7.536], [8.733, 4.659, 4.27], [4.265, 1.867, 11.144], [5.972, 7.164, 6.703], [0.074, 8.062, 8.242], [10.68, 0.639, 10.401], [6.037, 9.608, 10.309], [2.148, 4.224, 2.742], [6.391, 6.039, 0.924], [2.427, 1.391, 7.657]], "O": [[1.719, 6.097, 4.307], [9.207, 3.82, 6.258], [10.12, 9.817, 7.004], [4.531, 5.712, 2.444], [6.45, 9.204, 8.022], [1.248, 2.019, 2.453], [0.117, 9.557, 4.85], [2.901, 10.362, 7.169], [0.63, 8.017, 2.648], [4.541, 6.081, 10.296], [8.159, 7.578, 2.107], [9.132, 8.503, 9.176], [8.689, 4.782, 1.67], [10.112, 6.02, 8.751], [8.711, 2.386, 3.318], [5.678, 3.945, 10.841], [0.859, 10.324, 9.268], [5.497, 8.348, 1.239], [6.472, 1.708, 4.658], [0.45, 6.753, 6.293], [10.35, 7.811, 0.385], [7.948, 10.075, 0.454], [6.581, 4.08, 3.164], [4.115, 5.818, 7.875], [10.973, 3.946, 3.502], [8.26, 7.36, 7.265], [6.432, 3.085, 8.226], [6.261, 0.857, 10.008], [5.197, 10.561, 5.502], [4.22, 6.388, 5.301], [9.801, 7.183, 4.427], [2.177, 9.132, 0.845], [6.927, 0.948, 7.022], [3.797, 3.858, 4.309], [6.679, 5.72, 8.387], [10.155, 2.141, 0.958], [2.223, 0.24, 4.841], [7.506, 2.456, 0.889], [6.168, 4.368, 5.773], [7.239, 7.435, 10.474], [6.601, 0.145, 2.861], [3.791, 3.231, 9.062], [6.938, 6.579, 4.42], [8.188, 4.959, 10.313], [7.742, 9.226, 5.68], [0.899, 2.617, 9.366], [1.481, 5.844, 0.865], [2.334, 8.416, 5.149], [0.061, 1.203, 6.739], [8.51, 11.033, 8.806], [4.748, 10.875, 0.761], [1.801, 0.356, 0.184], [9.047, 9.657, 3.203], [4.949, 2.204, 2.105], [2.53, 3.44, 0.484], [1.814, 5.454, 9.359], [4.24, 2.124, 6.474], [3.822, 8.702, 9.773], [1.872, 4.421, 6.648], [3.525, 0.176, 9.512], [2.437, 7.498, 7.592], [10.837, 0.63, 3.824], [1.502, 7.839, 10.121], [6.462, 9.21, 3.705], [8.972, 2.357, 9.661], [8.714, 0.282, 5.373], [3.672, 9.858, 3.253], [10.774, 4.306, 11.025], [10.675, 10.436, 1.066]], "Ta": [[8.292, 6.55, 9.148], [5.189, 4.477, 9.151], [6.908, 10.935, 4.798], [2.45, 6.086, 6.17], [10.537, 11.188, 5.613], [9.249, 9.205, 1.345], [1.306, 4.089, 10.523], [7.498, 1.436, 8.835], [0.514, 7.716, 4.544], [10.603, 2.247, 2.821], [5.965, 2.562, 6.33], [8.95, 3.685, 0.243], [8.127, 8.052, 3.947], [8.324, 9.363, 7.662], [6.716, 2.203, 2.588], [2.399, 10.151, 10.326], [5.108, 5.086, 4.092], [3.162, 6.938, 9.305], [3.252, 10.1, 5.403], [5.236, 9.852, 2.257], [0.931, 7.606, 0.78]]}}, "run_times": ["melt and quench on the learned potential PET-MAD-S 1.6 (with VASP's single points, to correct its pressure), 6 runs (101 to 102 atoms): 5,634 to 8,722 s each on 4 vCPUs (AMD EPYC, Intel Xeon).", "r²SCAN+rVV10 relaxation in VASP, 6 runs (101 to 102 atoms): 868 to 3,429 s each on 16 vCPUs (AMD EPYC, Intel Xeon).", "r²SCAN response to a field in VASP, 4 runs (101 to 102 atoms): 1,602 to 4,340 s each on 16 vCPUs (AMD EPYC, Intel Xeon).", "r²SCAN+rVV10 force constants in VASP, 4 runs (101 to 102 atoms): 733 to 1,393 s each on 16 vCPUs (AMD EPYC, Intel Xeon).", "r²SCAN+rVV10 elastic constants in VASP, 6 runs (101 to 102 atoms): 1,187 to 3,000 s each on 16 vCPUs (AMD EPYC, Intel Xeon).", "HSE06 levels in VASP, 4 runs (101 to 102 atoms): 436 to 730 s each on 16 vCPUs (AMD EPYC).", "r²SCAN optical spectrum in VASP, 4 runs (101 to 102 atoms): 725 to 1,648 s each on 16 vCPUs (AMD EPYC)."]}